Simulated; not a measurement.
{"formula": "PtO2", "space_group": "Pnnm", "property": "point defect", "of": {"defect": "Pt vacancy"}, "method": {"name": "r²SCAN supercell at one k-point, searched from several starting structures in PBEsol, corrected for its size, and set against HSE06's band edges", "program": "VASP 6.6.1, with our DFT code for the band edges and the permittivity, and pydefect 0.10.1 for the correction", "known_error": "This sort of defect wasn't checked systematically, but donors' levels deeper than 0.1 eV were 0.4 eV from measured ones on average, and anion vacancies' 0.6 eV; formation energies were 0.5 eV off for Schottky and Frenkel pairs, nearly all in halides, and a like calculation of neutral oxygen vacancies was 0.8 eV off."}, "notes": ["Charges from +2 to −4 were calculated, in a supercell of 78 atoms whose images lie 9.6 Å apart. There, at one mean-value k-point, away from Γ, VASP relaxed 55 defect structures with PBEsol, and then, with r²SCAN, the best at each charge that the defect held. A relaxation stops, often at its first step in the second functional, once it is predicted to gain under 4 meV more in the first or 8 meV in the second, and that gain is counted. One that runs out of steps may have up to 50 meV left. The size correction (after Kumagai and Oba) uses a static permittivity of 14.7 to 15.2 by axis.", "At a charge of −2 or above, the vacancy's holes can bond the anions around it in many ways. So further starting structures brought those anions together, or moved one towards the empty site. The most promising new structures, if any, were also relaxed in r²SCAN, and count where it finds them clearly lower. A still lower one isn't ruled out. This method has missed carriers that trap themselves on low-spin Co in its oxides, so it may miss one on Pt here, and a level near a band edge may in truth be deeper.", "The remaining notes are on the crystal's structure and ground state.", "The measured crystal that matches it was made under high pressure, and may be only metastable at normal pressure."], "caution": "Some of these results are doubtful; see the notes after them.", "structure": {"cell": {"a": 4.53, "b": 4.51, "c": 3.147}, "sites": [["Pt", "2a", 0, 0, 0], ["O", "4g", 0.2621, 0.3578, 0]], "relaxed_in": "r²SCAN", "starting_structure": "a measured one from the Crystallography Open Database"}, "values": {"host_band_gap_eV": 2.04, "stable_charges": [0, -1, -2, -3], "further_charges_may_be_stable": true, "transition_levels": [{"charges": "0/-1", "above_valence_band_eV": null, "below_conduction_band_eV": null}, {"charges": "-1/-2", "above_valence_band_eV": 1.49, "below_conduction_band_eV": 0.55}, {"charges": "-2/-3", "above_valence_band_eV": 1.73, "below_conduction_band_eV": 0.31}], "formation_energy_with_fermi_level_at_valence_band_top_eV": {"0": null, "-1": 5.53, "-2": 7.02, "-3": 8.74, "-4": 10.87}, "formation_energy_with_fermi_level_in_mid_gap_eV": null, "growth_for_these_energies": {"chemical_potentials_from_elements_at_0_K_eV": {"Pt": -0.28}, "in_equilibrium_with": ["solid Pt₃O₄ from the Materials Project"]}, "unpaired_electrons": {"0": 4, "-1": 3, "-2": 2, "-3": 1}}, "ground_state": {"method": "r²SCAN", "program": "our DFT code", "energy_above_hull_meV_per_atom": 0, "magnetic_order": "none"}, "notes_on_the_results": {"notes": ["Aligned by the mean electrostatic potential, HSE06's valence-band top lies 0.93 eV below r²SCAN's, and its conduction-band bottom 0.34 eV above r²SCAN's, whose gap is 0.78 eV with the supercell's settings. These values leave out spin–orbit coupling, which hardly changes the ground state's gap. Unless it is said below, a deep level stays put while those edges move, so its depth changes by that edge's shift.", "It isn't clear whether one of its orbitals shifts with a band edge from r²SCAN to HSE06, which leaves its donor level (between 1.05 and 2.04 eV below the conduction-band bottom) and its acceptor level (between 0.32 and 1.24 eV above the valence-band top) unsettled.", "At a charge of −3, with one unpaired electron and 61% of the atoms' spin on six O, its 6 nearest O (at first 2.01 Å away) move about 0.05 Å inwards. At a charge of −2, with two unpaired electrons and 67% of the atoms' spin on six O and two Pt, its 6 nearest O (at first 2.01 Å away) move about 0.05 Å inwards. At a charge of −1, with three unpaired electrons and 63% of the atoms' spin on six O and two Pt, its 6 nearest O (at first 2.01 Å away) move by under 0.05 Å on average. At a charge of 0, with four unpaired electrons and 59% of the atoms' spin on six O and two Pt, its 6 nearest O (at first 2.01 Å away) move by under 0.05 Å on average. At a charge of +1, with one unpaired electron and 62% of the atoms' spin on six O and two Pt, its 6 nearest O (at first 2.01 Å away) move by under 0.05 Å on average.", "By these energies the crystal can't form from O₂ at 1000 K and 1 bar (−1.10 eV for O), so the growth that needs the least of that gas is taken, whether or not it is the best.", "At a charge of −1 the defect can capture a hole from the valence-band top, which frees 1.24 eV. Its luminescence isn't settled, since its level (0/−1) turns on whether one of its orbitals moves with a band edge, which is in doubt, so these numbers are only for information. The atoms then move, by 0.4 amu^½ Å in mass-weighted distance, and give 0.02 eV to phonons, so the emission peaks at 1.22 eV. They relax too little within the cell for the phonons' energy to be told from noise, but by a classical estimate the band is 0.08 eV wide at half its height at 300 K. As it came, that energy is 50 meV, for a Huang–Rhys factor of 0.5, which is only for information. The two states' parabolas cross 15.2 eV up, which is the classical barrier to capture without light. Any error in HSE06's gap passes into these energies.", "The energy at a charge of +1 turns on whether one of its orbitals shifts with a band edge from r²SCAN to HSE06, so neither that nor its levels are settled. The closed shell at a charge of −4 didn't come out stable, but may be, since in r²SCAN the size correction and the valence-band top's move to HSE06's come to over two thirds of its level's height. Whether a charge more positive than 0 is stable isn't known, since that turns on an energy that this method can't give.", "These numbers aren't settled, and are only for information. With the Fermi level at the valence-band top, the formation energy came out at 3.45 eV at a charge of +2, 3.29 eV at +1 and 4.29 eV at 0. Counted from the valence-band top, the runs put the level (+1/0) at 0.99 eV and the level (0/−1) at 1.24 eV. In mid-gap the formation energy came out at 4.29 eV.", "At a charge of −4, where it isn't stable, the last carriers may be the band's own, which only so small a cell holds near the defect. The size correction reaches 3.0 eV, so the energy at a charge of −3 and −4 is less sure. The level (−2/−3) lies inside r²SCAN's own conduction band, and would leave the gap if it moved with that edge to HSE06's. The charge −2 is stable by only 0.12 eV, which is within this method's error, so it may not be stable at all. Each charge's spin was chosen at a k-point that splits degenerate levels, and in PBEsol unless another came close there, so a higher one may be the true one.", "The remaining notes are on the crystal's structure and ground state.", "In our tests on compounds of Rh, Ir, Pd, Pt or Au with oxygen or a halogen, so narrow a gap in r²SCAN was typically 45 to 65% narrower than HSE06's, which may itself be too wide."]}, "run_times": {"this_property": ["Our DFT code, r²SCAN single point (6 atoms, 175 k-points): 6 s on 4 vCPUs (AMD EPYC).", "Our DFT code, HSE06 single point with band energies (6 atoms, 250 k-points, bands at 10 k-points): 53 s on 16 vCPUs (AMD EPYC).", "Our DFT code, r²SCAN single point with band energies (6 atoms, 441 k-points, bands at 4 k-points): 6 s on 4 vCPUs (AMD EPYC).", "Our DFT code, r²SCAN DFPT Γ-point phonons, permittivity and Born charges with their ground state (6 atoms, 350 k-points, further k-points of its own for the field's response): 16 s on 16 vCPUs (AMD EPYC).", "pydefect, finite-size charge corrections, 48 runs: 2 to 3 s each on 4 vCPUs, summing to 1.7 min.", "Its runs, timed or not, include those on the perfect crystal, and any on an element, but not those behind its hull of competing phases."]}}